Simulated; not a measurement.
{"material": "amorphous Al₂SiO₅", "defect": "interstitial Li", "method": "These results are calculated by density functional theory, in the hybrid HSE06 unless a key names another functional. The film is modelled by 6 periodic cells, with no surface, which were chosen from 8 for a low energy, a wide gap and few dangling bonds. First the learned potential PET-MAD-S 1.6 quenched them from the melt at about 70 K/ps, with springs to keep hot anions from pairing. r²SCAN then aged each by keeping whichever of over 100 local disturbances lowered it, and r²SCAN+rVV10 relaxed it to zero stress. Plain r²SCAN then relaxed its atoms once more. Each site is a random hollow of a cell. The film only relaxes about the defect, and isn't melted or annealed with it, so an impurity that was there during growth may be bonded otherwise. The search can move the defect by a bond or more, and to another place at each charge. Our plane-wave PAW DFT code relaxed each charge at fixed volume and spin, first in r²SCAN (500 eV) from distorted starts and from the neighbouring charges' structures, and then in HSE06 (450 eV) from the best of those, at the k-point (¼, ¼, ¼), with Γ too for the band edges. Spin–orbit coupling and zero-point motion are left out. Charged cells have Kumagai and Oba's correction, and vertical levels that of Gake et al., both in our own code, with the film's dielectric constants from perturbation theory in r²SCAN, at Γ in one to three of its cells.", "known_error": "In our tests, mostly on vacancies, H and main-group guests in oxides and nitrides, a site's thermodynamic level in HSE06 moved by 0.05 eV in VASP at the same structures (root mean square), by 0.2 in a cell four times as large, and by 0.2 with 60% more starts, which moved a mean of six sites by 0.1. Most hardly moved, and a few by 1 eV or more. Those starts moved HSE06's vertical levels by 0.4 eV, and formation energies in both HSE06 and r²SCAN by 0.2, apart from two sites in Si₃N₄. Where we compared them, HSE06's gaps of such cells lay from about 1.5 eV under measured ones (SiO₂ and AlN) to about 1 over (Nb₂O₅), so whether a level near an edge is in a real film's gap isn't settled.", "check_against_measurements": "In HSE06, eleven vertical levels in amorphous oxides were 0.9 eV from measured absorption, photoemission and detrapping energies (root mean square), which misses our bar of 0.6, though an absorption also has the attraction that these leave out. The error in a change was 1.2 eV, against 2.1 for predicting none. HSE06's thermodynamic levels in two silicate glasses failed against redox potentials in melts: under 80% of pairs were in order, and changes were worse than predicting none. A melt compensates each charge and these cells don't, and the errors follow the defect's charge, by about 1 eV for each unit.", "warnings": ["Some of these results are doubtful; see the notes after them."], "definitions": "A level is the Fermi level at which two relaxed charges are equal in energy, whatever barrier lies between them. A vertical level keeps the atoms of its first charge, and has no attraction between electron and hole. Each method's edges are its own highest filled and lowest empty levels of the same cell with nothing added. They can be tail states, and they and the film's own traps can lie on the miscoordinated atoms that a fast quench leaves. U is the level at which a charge gains an electron less that at which it loses one. It is given only at sites where every carrier is on or beside the defect, and the spin on the Li changes in both steps with no bond between anions made or broken, so its mean needn't be the difference of the mean levels. A carrier counts as spread if under about half of it lies in a sphere of 15 atoms' volume. So small a cell can't hold a shallow, hydrogen-like state. A state with no unpaired electron is spin-restricted. Each method has its own state of each charge, which is the lowest that it found, except that one with a spread carrier has to be 0.7 eV lower to count, and one with a carrier trapped elsewhere 0.5 eV. Charges that weren't tried can be lower, as the film itself can trap further carriers. A bond is any contact within 0.45 Å of the covalent radii's sum that no third atom bridges at over 80°. Formation energies have the Fermi level at the method's own valence edge, and exchange atoms with bcc Li. They leave out what the glass itself gained, where undoing the defect shows a gain. If the Li held all the change, its formal valence would be the charge. An atom's spin or share is that in its Voronoi cell.", "charges_tried": ["+1", "0"], "site": "4 of 6", "place_angstrom": [5.89, 3.46, 6.26], "the_host_cells_atoms_by_number_of_bonds_in_r2scan": {"Al": {"4": 18, "5": 10}, "O": {"2": 32, "3": 38}, "Si": {"4": 14}}, "structure_before_relaxing_made_from_the_r2scan_host": {"lattice_angstrom": [[10.926, -0.213, -0.21], [-0.213, 11.129, -0.059], [-0.21, -0.06, 11.373]], "positions_angstrom": {"Al1": [10.0, 1.47, 10.23], "Al2": [3.69, 10.87, 7.32], "Al3": [9.95, 1.62, 2.02], "Al4": [9.82, 5.96, 1.42], "Al5": [5.88, 5.99, 9.34], "Al6": [1.77, 3.12, 2.97], "Al7": [2.98, 7.51, 5.76], "Al8": [1.18, 3.18, 8.48], "Al9": [6.6, 6.09, 1.2], "Al10": [0.77, 9.32, 4.86], "Al11": [3.62, 2.87, 5.67], "Al12": [2.98, 0.71, 4.6], "Al13": [1.22, 1.07, 0.78], "Al14": [10.4, 7.32, 9.22], "Al15": [5.35, 3.77, 0.96], "Al16": [4.93, 5.33, 3.99], "Al17": [-0.33, 4.64, 10.4], "Al18": [6.81, 1.08, 1.18], "Al19": [8.68, 5.69, 7.91], "Al20": [7.74, 8.17, 2.34], "Al21": [1.74, 6.27, 3.67], "Al22": [2.37, 0.58, 9.77], "Al23": [8.44, 3.48, 0.31], "Al24": [7.26, 8.4, 8.08], "Al25": [7.61, 3.24, 8.7], "Al26": [5.52, 8.25, 11.41], "Al27": [3.51, 3.66, 9.93], "Al28": [5.66, 2.2, 3.63], "O29": [5.34, 9.38, 4.23], "O30": [8.39, 2.62, 10.13], "O31": [2.82, 9.08, 6.75], "O32": [9.15, 1.38, 6.06], "O33": [2.52, 2.31, 9.28], "O34": [1.54, 7.72, 4.74], "O35": [0.38, 2.98, 6.96], "O36": [2.25, 2.08, 1.72], "O37": [2.45, 2.41, 4.42], "O38": [8.39, 6.2, 6.28], "O39": [10.24, 5.56, 8.85], "O40": [7.21, 1.9, 4.26], "O41": [5.42, 5.12, 2.27], "O42": [2.62, 6.77, 0.73], "O43": [5.22, 10.34, 6.67], "O44": [9.47, 3.7, 5.05], "O45": [3.12, 6.6, 7.2], "O46": [8.81, 3.63, 7.47], "O47": [6.91, 8.36, 6.22], "O48": [1.99, 10.75, 8.23], "O49": [2.98, 0.13, 0.08], "O50": [5.92, 7.44, 8.49], "O51": [1.88, 10.49, 4.3], "O52": [1.28, 4.69, 0.01], "O53": [6.09, 6.08, 5.01], "O54": [2.08, 4.69, 8.91], "O55": [3.59, 1.15, 6.25], "O56": [0.25, 9.55, 6.5], "O57": [8.29, 6.78, 1.36], "O58": [5.67, 6.51, 10.99], "O59": [0.54, 6.9, 2.2], "O60": [9.47, 4.91, 2.76], "O61": [1.68, 9.13, 0.89], "O62": [0.85, 8.37, 8.78], "O63": [3.99, 8.98, 11.11], "O64": [0.04, 0.26, 2.01], "O65": [6.2, 10.88, 2.12], "O66": [6.89, 9.19, 10.92], "O67": [9.0, 0.02, 10.45], "O68": [-0.01, 2.99, 3.23], "O69": [3.73, 9.89, 2.17], "O70": [4.34, 0.44, 9.05], "O71": [3.47, 6.31, 4.38], "O72": [5.65, 2.29, 1.85], "O73": [9.34, 0.54, 3.49], "O74": [4.63, 0.71, 3.82], "O75": [8.29, 2.04, 1.42], "O76": [6.45, 0.58, 10.73], "O77": [9.64, 4.75, 0.12], "O78": [10.66, 2.08, 0.48], "O79": [7.29, 4.99, 8.88], "O80": [7.94, 7.64, 3.97], "O81": [6.95, 4.37, 0.49], "O82": [-0.22, 7.35, 11.19], "O83": [8.76, 7.52, 8.55], "O84": [-0.18, 3.1, 9.56], "O85": [0.68, 0.74, 10.4], "O86": [4.88, 2.62, 10.56], "O87": [8.56, 9.61, 1.85], "O88": [3.31, 4.0, 6.83], "O89": [7.45, 10.6, 5.13], "O90": [3.81, 4.4, 0.23], "O91": [4.84, 3.52, 4.49], "O92": [6.32, 2.11, 8.43], "O93": [10.36, 9.16, 3.6], "O94": [4.47, 4.92, 8.95], "O95": [2.35, 4.79, 2.47], "O96": [0.8, 5.05, 4.48], "O97": [7.27, 10.08, 8.53], "O98": [6.11, 7.85, 1.74], "Si99": [10.36, 4.15, 3.81], "Si100": [7.41, 10.44, 10.08], "Si101": [6.18, 9.73, 5.6], "Si102": [4.96, 10.42, 3.03], "Si103": [5.49, 1.43, 9.61], "Si104": [7.39, 6.96, 5.29], "Si105": [1.37, 9.35, 7.61], "Si106": [8.31, 0.87, 4.78], "Si107": [9.75, 2.86, 6.38], "Si108": [3.23, 5.19, 7.86], "Si109": [9.76, 10.24, 2.66], "Si110": [2.5, 5.15, 0.87], "Si111": [3.16, 9.81, 0.66], "Si112": [1.21, 7.61, 0.85], "Li113": [5.89, 3.46, 6.26]}}, "gap_in_hse06_ev": 5.76, "gap_in_r2scan_ev": 4.61, "levels": [{"charges": "+1/0", "above_valence_edge_in_hse06_ev": 5.11, "below_conduction_edge_in_hse06_ev": 0.64, "above_valence_edge_in_r2scan_ev": 4.19, "notes_on_hse06": ["Here a carrier lies mainly on the film's atoms beyond the defect's first neighbours at charge 0, in a trap that the film has anyway or that the defect made."]}], "states_in_hse06": [{"charge": "+1", "unpaired_electrons": 0, "lowest_of_the_charges_tried_at_fermi_levels": "below 5.11 eV", "formation_energy_in_r2scan_ev": -4.37, "correction_included_in_hse06_ev": 0.34, "bonds_of_the_added_Li": "O at 1.94, O at 1.98, O at 2.18, O at 2.24 Å", "unpaired_electrons_tried_in_either_method": [0], "starts": {"HSE06": 1, "r²SCAN": 7}, "largest_force_ev_per_angstrom": 0.012, "relaxed_positions_of_atoms_that_moved_over_0.15_angstrom": {"Al19": [8.62, 5.89, 8.01], "O32": [9.28, 1.27, 5.95], "O46": [8.68, 3.44, 7.35], "O53": [6.27, 5.89, 4.96], "Li113": [7.78, 4.43, 5.54]}}, {"charge": "0", "unpaired_electrons": 1, "carriers": "some trapped elsewhere in the film", "lowest_of_the_charges_tried_at_fermi_levels": "above 5.11 eV", "formation_energy_in_r2scan_ev": -0.18, "bonds_of_the_added_Li": "O at 1.94, O at 1.99, O at 2.07, O at 2.22 Å", "atoms_with_most_spin": [{"atom": "Al7", "spin": 0.55, "from_the_added_atom_angstrom": 5.5, "bonds": "O at 1.76, O at 1.86, O at 1.97, O at 2.13 Å"}], "unpaired_electrons_tried_in_either_method": [1], "starts": {"HSE06": 2, "r²SCAN": 14}, "largest_force_ev_per_angstrom": 0.024, "relaxed_positions_of_atoms_that_moved_over_0.15_angstrom": {"Al7": [3.32, 7.63, 5.78], "Al10": [0.9, 9.24, 4.83], "Al19": [8.62, 5.93, 8.04], "Al21": [1.88, 6.18, 3.81], "O29": [5.43, 9.37, 4.1], "O31": [2.85, 9.18, 6.91], "O32": [9.3, 1.22, 5.95], "O34": [1.81, 7.72, 4.71], "O46": [8.66, 3.38, 7.34], "O48": [1.86, 10.9, 8.15], "O53": [6.37, 5.79, 4.95], "O62": [0.83, 8.51, 8.84], "O71": [3.56, 6.04, 4.39], "O91": [4.98, 3.44, 4.53], "O93": [10.49, 9.1, 3.54], "Si107": [9.78, 2.7, 6.38], "Li113": [7.79, 4.42, 5.59]}}], "notes_on_the_results": {"warnings": ["HSE06 often shares a hole between two O in silica, as at five of our six sites of Al there, where spin resonance finds it on one."]}}